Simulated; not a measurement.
{"material": "amorphous Sr₀.₉Si₀.₁O₁.₁ on 4H-SiC", "family": "amorphous insulators on GaN and silicon carbide", "design": {"channel": "4H-SiC", "host": "Sr", "guest": "Si", "share": 0.1, "nitrogen": 0}, "what": "one periodic stack of amorphous Sr₀.₉Si₀.₁O₁.₁ and 4H-SiC(0001), with two interfaces", "formula": "Sr41C120H24O63Si125", "method": "Quenched from the melt with the learned potential PET-MAD, and partly relaxed in r²SCAN with the channel's inner planes held. The barriers use this stack's line-up, HSE06 edges for the channel, and dielectric-dependent PBE0 edges for the vibrating glass. The channel is two mirrored halves, whose backs are capped with hydrogen and face each other across a gap.", "check_against_measurements": {"summary": "Barriers for holes were compared with 18 photoemission values from three groups, mostly of simple oxides on GaN. A change of insulator within one group's values was 0.63 eV off, against 1.03 eV for predicting no change, but among the metal oxides alone it was hardly better than predicting no change. Barriers for electrons failed the same check (1.6 eV off, no better than no change), and oxynitrides, the interface's own dipole and the other properties are unchecked.", "properties": {"barrier for holes": {"bar": "missed, with an error in a change of 0.63 eV, where 0.5 was allowed and predicting no change gives 1.03", "least_change_taken_as_resolved": "0.65 eV"}}, "failed": {"barrier for electrons": "an error in a change of 1.63 eV, against a bar of 0.50 and 1.60 for predicting no change"}}, "caveats": ["The hybrid's gaps of these glasses can miss those of real films by about 2 eV either way. Silica's is 9.9 eV against a measured 8.9 (Afanas'ev and Stesmans, 2000), and MgO's barriers on GaN are 2.3 eV for holes and 0.1 for electrons, against a measured 1.2 and 2.8 (Supardan and colleagues, 2019)."], "caution": "Some of these results are doubtful; see the notes after them.", "quench_ps": 13.8, "barriers_ev": {"electrons": 0.925, "holes": 0.655}, "r2scan_gap_at_one_k_point_ev": 1.244, "largest_force_left_ev_angstrom": 0.296, "structure_from_learned_potential": {"lattice_angstrom": [[9.228, 5.328, 0.0], [-9.228, 5.328, 0.0], [0.0, 0.0, 51.403]], "sites_fractional": [["Si", 0.9997, 0.5029, 0.5351], ["Si", 0.174, 0.8408, 0.5356], ["Si", 0.0015, 0.0012, 0.5361], ["Si", 0.163, 0.3374, 0.5334], ["Si", 0.3319, 0.6662, 0.5238], ["Si", 0.3347, 0.1736, 0.535], ["Si", 0.4967, 0.5104, 0.5341], ["Si", 0.6702, 0.8333, 0.5267], ["Si", 0.5039, 0.9993, 0.5339], ["Si", 0.6664, 0.3339, 0.5358], ["Si", 0.8344, 0.6693, 0.5351], ["Si", 0.8329, 0.1682, 0.535], ["C", 0.1668, 0.6705, 0.5212], ["C", 0.3384, 0.005, 0.522], ["C", 0.1654, 0.1689, 0.5219], ["C", 0.331, 0.4995, 0.5191], ["C", 0.5017, 0.8332, 0.5197], ["C", 0.5016, 0.3411, 0.5226], ["C", 0.6681, 0.6668, 0.5202], ["C", 0.8356, 0.0029, 0.5213], ["C", 0.6669, 0.1675, 0.5218], ["C", 0.8331, 0.5017, 0.5222], ["C", 0.0033, 0.8355, 0.5225], ["C", 0.9964, 0.335, 0.5213], ["Si", 0.165, 0.667, 0.4837], ["Si", 0.3341, 0.0018, 0.485], ["Si", 0.1661, 0.1663, 0.485], ["Si", 0.3327, 0.4982, 0.4828], ["Si", 0.5007, 0.8342, 0.4825], ["Si", 0.5006, 0.3346, 0.4853], ["Si", 0.6675, 0.6657, 0.4835], ["Si", 0.835, 0.0013, 0.484], ["Si", 0.6668, 0.168, 0.4849], ["Si", 0.8329, 0.4997, 0.4852], ["Si", 0.0012, 0.8342, 0.4853], ["Si", 0.9982, 0.3332, 0.4847], ["C", 0.1667, 0.5, 0.472], ["C", 0.3333, 0.8333, 0.472], ["C", 0.1667, 1.0, 0.472], ["C", 0.3333, 0.3333, 0.472], ["C", 0.5, 0.6667, 0.472], ["C", 0.5, 0.1667, 0.472], ["C", 0.6667, 0.5, 0.472], ["C", 0.8333, 0.8333, 0.472], ["C", 0.6667, 1.0, 0.472], ["C", 0.8333, 0.3333, 0.472], ["C", 0.0, 0.6667, 0.472], ["C", 0.0, 0.1667, 0.472], ["Si", 0.1667, 0.5, 0.4352], ["Si", 0.3333, 0.8333, 0.4352], ["Si", 0.1667, 1.0, 0.4352], ["Si", 0.3333, 0.3333, 0.4352], ["Si", 0.5, 0.6667, 0.4352], ["Si", 0.5, 0.1667, 0.4352], ["Si", 0.6667, 0.5, 0.4352], ["Si", 0.8333, 0.8333, 0.4352], ["Si", 0.6667, 1.0, 0.4352], ["Si", 0.8333, 0.3333, 0.4352], ["Si", 0.0, 0.6667, 0.4352], ["Si", 0.0, 0.1667, 0.4352], ["C", 0.1667, 0.6667, 0.4229], ["C", 0.3333, 0.0, 0.4229], ["C", 0.1667, 0.1667, 0.4229], ["C", 0.3333, 0.5, 0.4229], ["C", 0.5, 0.8333, 0.4229], ["C", 0.5, 0.3333, 0.4229], ["C", 0.6667, 0.6667, 0.4229], ["C", 0.8333, 0.0, 0.4229], ["C", 0.6667, 0.1667, 0.4229], ["C", 0.8333, 0.5, 0.4229], ["C", 0.0, 0.8333, 0.4229], ["C", 0.0, 0.3333, 0.4229], ["Si", 0.1667, 0.6667, 0.3862], ["Si", 0.3333, 0.0, 0.3862], ["Si", 0.1667, 0.1667, 0.3862], ["Si", 0.3333, 0.5, 0.3862], ["Si", 0.5, 0.8333, 0.3862], ["Si", 0.5, 0.3333, 0.3862], ["Si", 0.6667, 0.6667, 0.3862], ["Si", 0.8333, 0.0, 0.3862], ["Si", 0.6667, 0.1667, 0.3862], ["Si", 0.8333, 0.5, 0.3862], ["Si", 0.0, 0.8333, 0.3862], ["Si", 0.0, 0.3333, 0.3862], ["C", 1.0, 0.5, 0.374], ["C", 0.1667, 0.8333, 0.374], ["C", 0.0, 0.0, 0.374], ["C", 0.1667, 0.3333, 0.374], ["C", 0.3333, 0.6667, 0.374], ["C", 0.3333, 0.1667, 0.374], ["C", 0.5, 0.5, 0.374], ["C", 0.6667, 0.8333, 0.374], ["C", 0.5, 1.0, 0.374], ["C", 0.6667, 0.3333, 0.374], ["C", 0.8333, 0.6667, 0.374], ["C", 0.8333, 0.1667, 0.374], ["Si", 1.0, 0.5, 0.3372], ["Si", 0.1667, 0.8333, 0.3372], ["Si", 0.0, 0.0, 0.3372], ["Si", 0.1667, 0.3333, 0.3372], ["Si", 0.3333, 0.6667, 0.3372], ["Si", 0.3333, 0.1667, 0.3372], ["Si", 0.5, 0.5, 0.3372], ["Si", 0.6667, 0.8333, 0.3372], ["Si", 0.5, 1.0, 0.3372], ["Si", 0.6667, 0.3333, 0.3372], ["Si", 0.8333, 0.6667, 0.3372], ["Si", 0.8333, 0.1667, 0.3372], ["C", 0.1667, 0.6667, 0.3249], ["C", 0.3333, 0.0, 0.3249], ["C", 0.1667, 0.1667, 0.3249], ["C", 0.3333, 0.5, 0.3249], ["C", 0.5, 0.8333, 0.3249], ["C", 0.5, 0.3333, 0.3249], ["C", 0.6667, 0.6667, 0.3249], ["C", 0.8333, 0.0, 0.3249], ["C", 0.6667, 0.1667, 0.3249], ["C", 0.8333, 0.5, 0.3249], ["C", 0.0, 0.8333, 0.3249], ["C", 0.0, 0.3333, 0.3249], ["H", 0.1667, 0.6667, 0.3041], ["H", 0.3333, 0.0, 0.3041], ["H", 0.1667, 0.1667, 0.3041], ["H", 0.3333, 0.5, 0.3041], ["H", 0.5, 0.8333, 0.3041], ["H", 0.5, 0.3333, 0.3041], ["H", 0.6667, 0.6667, 0.3041], ["H", 0.8333, 0.0, 0.3041], ["H", 0.6667, 0.1667, 0.3041], ["H", 0.8333, 0.5, 0.3041], ["H", 0.0, 0.8333, 0.3041], ["H", 0.0, 0.3333, 0.3041], ["Si", 0.0087, 0.5048, 0.9973], ["Si", 0.1693, 0.8385, 0.9983], ["Si", 0.0036, 0.0047, 0.9998], ["Si", 0.166, 0.3307, 0.9997], ["Si", 0.3349, 0.6686, 0.0044], ["Si", 0.3333, 0.1676, 0.002], ["Si", 0.503, 0.5027, 0.0005], ["Si", 0.6688, 0.8343, 0.0025], ["Si", 0.5018, 0.0014, 0.9993], ["Si", 0.6664, 0.332, 0.998], ["Si", 0.8324, 0.668, 0.0001], ["Si", 0.8335, 0.1689, 0.9975], ["C", 0.1687, 0.6711, 0.0123], ["C", 0.3353, 0.0016, 0.0124], ["C", 0.1669, 0.1678, 0.0136], ["C", 0.3336, 0.4991, 0.0118], ["C", 0.5025, 0.8354, 0.0131], ["C", 0.5018, 0.336, 0.012], ["C", 0.6675, 0.6669, 0.0136], ["C", 0.8356, 0.0026, 0.0119], ["C", 0.6677, 0.168, 0.0117], ["C", 0.8364, 0.5014, 0.0104], ["C", 0.0001, 0.8349, 0.0112], ["C", 0.0019, 0.3353, 0.011], ["Si", 0.1664, 0.6673, 0.0491], ["Si", 0.3337, 0.0002, 0.0489], ["Si", 0.166, 0.1665, 0.0495], ["Si", 0.333, 0.4992, 0.0493], ["Si", 0.5004, 0.8343, 0.0498], ["Si", 0.5009, 0.3338, 0.0489], ["Si", 0.6672, 0.6664, 0.0497], ["Si", 0.8343, 0.0012, 0.0488], ["Si", 0.667, 0.1673, 0.0483], ["Si", 0.834, 0.4997, 0.048], ["Si", 0.0001, 0.8337, 0.0485], ["Si", 0.9997, 0.3335, 0.0481], ["C", 0.1667, 0.5, 0.0611], ["C", 0.3333, 0.8333, 0.0611], ["C", 0.1667, 1.0, 0.0611], ["C", 0.3333, 0.3333, 0.0611], ["C", 0.5, 0.6667, 0.0611], ["C", 0.5, 0.1667, 0.0611], ["C", 0.6667, 0.5, 0.0611], ["C", 0.8333, 0.8333, 0.0611], ["C", 0.6667, 1.0, 0.0611], ["C", 0.8333, 0.3333, 0.0611], ["C", 0.0, 0.6667, 0.0611], ["C", 0.0, 0.1667, 0.0611], ["Si", 0.1667, 0.5, 0.098], ["Si", 0.3333, 0.8333, 0.098], ["Si", 0.1667, 1.0, 0.098], ["Si", 0.3333, 0.3333, 0.098], ["Si", 0.5, 0.6667, 0.098], ["Si", 0.5, 0.1667, 0.098], ["Si", 0.6667, 0.5, 0.098], ["Si", 0.8333, 0.8333, 0.098], ["Si", 0.6667, 1.0, 0.098], ["Si", 0.8333, 0.3333, 0.098], ["Si", 0.0, 0.6667, 0.098], ["Si", 0.0, 0.1667, 0.098], ["C", 0.1667, 0.6667, 0.1102], ["C", 0.3333, 0.0, 0.1102], ["C", 0.1667, 0.1667, 0.1102], ["C", 0.3333, 0.5, 0.1102], ["C", 0.5, 0.8333, 0.1102], ["C", 0.5, 0.3333, 0.1102], ["C", 0.6667, 0.6667, 0.1102], ["C", 0.8333, 0.0, 0.1102], ["C", 0.6667, 0.1667, 0.1102], ["C", 0.8333, 0.5, 0.1102], ["C", 0.0, 0.8333, 0.1102], ["C", 0.0, 0.3333, 0.1102], ["Si", 0.1667, 0.6667, 0.147], ["Si", 0.3333, 0.0, 0.147], ["Si", 0.1667, 0.1667, 0.147], ["Si", 0.3333, 0.5, 0.147], ["Si", 0.5, 0.8333, 0.147], ["Si", 0.5, 0.3333, 0.147], ["Si", 0.6667, 0.6667, 0.147], ["Si", 0.8333, 0.0, 0.147], ["Si", 0.6667, 0.1667, 0.147], ["Si", 0.8333, 0.5, 0.147], ["Si", 0.0, 0.8333, 0.147], ["Si", 0.0, 0.3333, 0.147], ["C", 1.0, 0.5, 0.1591], ["C", 0.1667, 0.8333, 0.1591], ["C", 0.0, 0.0, 0.1591], ["C", 0.1667, 0.3333, 0.1591], ["C", 0.3333, 0.6667, 0.1591], ["C", 0.3333, 0.1667, 0.1591], ["C", 0.5, 0.5, 0.1591], ["C", 0.6667, 0.8333, 0.1591], ["C", 0.5, 1.0, 0.1591], ["C", 0.6667, 0.3333, 0.1591], ["C", 0.8333, 0.6667, 0.1591], ["C", 0.8333, 0.1667, 0.1591], ["Si", 1.0, 0.5, 0.1959], ["Si", 0.1667, 0.8333, 0.1959], ["Si", 0.0, 0.0, 0.1959], ["Si", 0.1667, 0.3333, 0.1959], ["Si", 0.3333, 0.6667, 0.1959], ["Si", 0.3333, 0.1667, 0.1959], ["Si", 0.5, 0.5, 0.1959], ["Si", 0.6667, 0.8333, 0.1959], ["Si", 0.5, 1.0, 0.1959], ["Si", 0.6667, 0.3333, 0.1959], ["Si", 0.8333, 0.6667, 0.1959], ["Si", 0.8333, 0.1667, 0.1959], ["C", 0.1667, 0.6667, 0.2082], ["C", 0.3333, 0.0, 0.2082], ["C", 0.1667, 0.1667, 0.2082], ["C", 0.3333, 0.5, 0.2082], ["C", 0.5, 0.8333, 0.2082], ["C", 0.5, 0.3333, 0.2082], ["C", 0.6667, 0.6667, 0.2082], ["C", 0.8333, 0.0, 0.2082], ["C", 0.6667, 0.1667, 0.2082], ["C", 0.8333, 0.5, 0.2082], ["C", 0.0, 0.8333, 0.2082], ["C", 0.0, 0.3333, 0.2082], ["H", 0.1667, 0.6667, 0.229], ["H", 0.3333, 0.0, 0.229], ["H", 0.1667, 0.1667, 0.229], ["H", 0.3333, 0.5, 0.229], ["H", 0.5, 0.8333, 0.229], ["H", 0.5, 0.3333, 0.229], ["H", 0.6667, 0.6667, 0.229], ["H", 0.8333, 0.0, 0.229], ["H", 0.6667, 0.1667, 0.229], ["H", 0.8333, 0.5, 0.229], ["H", 0.0, 0.8333, 0.229], ["H", 0.0, 0.3333, 0.229], ["O", 0.5186, 0.5287, 0.9685], ["Sr", 0.0072, 0.214, 0.6537], ["Sr", 0.0527, 0.5651, 0.6447], ["O", 0.5515, 0.7749, 0.854], ["Sr", 0.6008, 0.8151, 0.702], ["O", 0.8381, 0.6245, 0.7111], ["O", 0.6545, 0.3276, 0.9668], ["O", 0.5134, 0.9658, 0.5644], ["O", 0.5646, 0.2531, 0.6875], ["O", 0.5442, 0.9626, 0.7308], ["O", 0.6608, 0.7041, 0.9261], ["Sr", 0.2635, 0.0704, 0.7732], ["O", 0.4421, 0.834, 0.6658], ["O", 0.8146, 0.6711, 0.8485], ["Sr", 0.4255, 0.4753, 0.7673], ["Sr", 0.3396, 0.7781, 0.7597], ["O", 0.0158, 0.5212, 0.5661], ["Sr", 0.072, 0.8184, 0.8376], ["O", 0.6676, 0.3271, 0.5675], ["Sr", 0.2854, 0.1311, 0.657], ["Sr", 0.652, 0.6798, 0.819], ["O", 0.1733, 0.369, 0.5637], ["Sr", 0.8851, 0.8117, 0.6647], ["O", 0.0605, 0.9972, 0.8045], ["O", 0.0584, 0.0332, 0.6296], ["O", 0.3358, 0.1805, 0.5663], ["Sr", 0.0073, 0.8182, 0.5971], ["O", 0.2152, 0.8998, 0.7406], ["O", 0.4123, 0.419, 0.8549], ["Sr", 0.8401, 0.4957, 0.9382], ["O", 0.3055, 0.2601, 0.7393], ["Si", 0.6564, 0.3878, 0.78], ["Sr", 0.6615, 0.1048, 0.6682], ["Sr", 0.0324, 0.4506, 0.794], ["Sr", 0.4594, 0.1304, 0.7262], ["O", 0.7237, 0.4363, 0.8986], ["Sr", 0.2208, 0.2675, 0.8192], ["Sr", 0.2232, 0.7913, 0.6986], ["O", 0.0708, 0.2162, 0.8545], ["Sr", 0.6842, 0.9249, 0.589], ["O", 0.7008, 0.5584, 0.7762], ["Sr", 0.8866, 0.4392, 0.7164], ["Sr", 0.6991, 0.9853, 0.9356], ["O", 0.6066, 0.6123, 0.6733], ["Sr", 0.8284, 0.4377, 0.8547], ["O", 0.498, 0.9845, 0.9682], ["O", 0.7506, 0.3555, 0.8014], ["O", 0.4746, 0.7274, 0.6184], ["Si", 0.436, 0.8394, 0.6337], ["Sr", 0.8683, 0.3385, 0.5958], ["O", 0.9776, 0.1876, 0.7904], ["O", 0.6851, 0.1569, 0.8525], ["Sr", 0.6177, 0.4886, 0.5922], ["Sr", 0.4794, 0.9482, 0.8705], ["Sr", 0.4729, 0.1534, 0.9364], ["O", 0.0648, 0.5596, 0.7515], ["O", 0.9638, 0.9776, 0.7568], ["Sr", 0.3019, 0.5754, 0.8456], ["O", 0.1301, 0.9316, 0.6838], ["O", 0.1794, 0.3142, 0.9681], ["O", 0.5633, 0.0036, 0.6243], ["Sr", 0.0834, 0.0713, 0.7141], ["O", 0.8322, 0.3153, 0.645], ["O", 0.1003, 0.5354, 0.6887], ["Sr", 0.3831, 0.507, 0.6484], ["O", 0.2215, 0.2925, 0.6797], ["Sr", 0.2625, 0.6008, 0.5862], ["O", 0.9921, 0.9994, 0.5673], ["Sr", 0.6272, 0.5895, 0.8817], ["O", 0.144, 0.4243, 0.621], ["O", 0.4868, 0.5503, 0.5642], ["O", 0.0332, 0.523, 0.9665], ["Sr", 0.2496, 0.2014, 0.8788], ["Si", 0.6589, 0.6734, 0.956], ["Sr", 0.1761, 0.2168, 0.5952], ["O", 0.2764, 0.809, 0.6238], ["O", 0.4751, 0.9452, 0.9163], ["Si", 0.9427, 0.0189, 0.7864], ["O", 0.4447, 0.3326, 0.6264], ["Sr", 0.947, 0.7295, 0.7511], ["O", 0.1921, 0.842, 0.5667], ["Sr", 0.8305, 0.0592, 0.8417], ["O", 0.6601, 0.8141, 0.9704], ["O", 0.8031, 0.6691, 0.9678], ["Sr", 0.6733, 0.4305, 0.6528], ["Sr", 0.4008, 0.0436, 0.5935], ["O", 0.8391, 0.0188, 0.6841], ["O", 0.4847, 0.3079, 0.7906], ["O", 0.1738, 0.8429, 0.9674], ["Sr", 0.6806, 0.0832, 0.7708], ["O", 0.2986, 0.0254, 0.855], ["O", 0.868, 0.6318, 0.6296], ["Sr", 0.212, 0.4357, 0.7155], ["O", 0.8297, 0.1542, 0.5664], ["O", 0.2945, 0.5116, 0.8007], ["Si", 0.177, 0.1695, 0.9554], ["O", 0.0793, 0.5932, 0.8363], ["Sr", 0.5062, 0.159, 0.8247], ["Sr", 0.5748, 0.4805, 0.7113], ["O", 0.4385, 0.6157, 0.7303], ["O", 0.8295, 0.161, 0.9667], ["O", 0.3173, 0.1687, 0.9702], ["O", 0.7769, 0.9207, 0.7976], ["O", 0.8168, 0.6726, 0.5661], ["O", 0.2101, 0.1692, 0.9257], ["Sr", 0.3058, 0.7606, 0.9456], ["O", 0.0282, 0.0307, 0.968], ["O", 0.6674, 0.3164, 0.752], ["O", 0.4442, 0.9947, 0.7881]]}, "structure_after_r2scan": {"lattice_angstrom": [[9.228, 5.328, 0.0], [-9.228, 5.328, 0.0], [0.0, 0.0, 51.403]], "sites_fractional": [["Si", 0.9998, 0.5009, 0.5349], ["Si", 0.1732, 0.839, 0.5353], ["Si", 0.9998, 0.9963, 0.5357], ["Si", 0.1619, 0.3328, 0.5333], ["Si", 0.3312, 0.664, 0.5243], ["Si", 0.3341, 0.1709, 0.5351], ["Si", 0.4959, 0.5086, 0.534], ["Si", 0.6691, 0.8312, 0.5245], ["Si", 0.5033, 0.9981, 0.5337], ["Si", 0.6658, 0.3318, 0.5353], ["Si", 0.8322, 0.6653, 0.5346], ["Si", 0.8318, 0.1661, 0.5348], ["C", 0.1668, 0.6691, 0.5211], ["C", 0.3378, 0.0034, 0.5219], ["C", 0.1644, 0.1654, 0.5219], ["C", 0.3296, 0.4974, 0.5193], ["C", 0.5005, 0.8315, 0.5193], ["C", 0.5007, 0.3393, 0.5226], ["C", 0.6671, 0.665, 0.5199], ["C", 0.8345, 0.0005, 0.5213], ["C", 0.6664, 0.1658, 0.5215], ["C", 0.8328, 0.4994, 0.522], ["C", 0.0016, 0.832, 0.5222], ["C", 0.9963, 0.3328, 0.5213], ["Si", 0.1652, 0.6666, 0.4837], ["Si", 0.3342, 0.0019, 0.4851], ["Si", 0.166, 0.1655, 0.4852], ["Si", 0.3321, 0.4979, 0.483], ["Si", 0.5, 0.8339, 0.4822], ["Si", 0.5003, 0.3344, 0.4854], ["Si", 0.6674, 0.6652, 0.4833], ["Si", 0.8349, 0.001, 0.4838], ["Si", 0.6666, 0.1678, 0.4849], ["Si", 0.8332, 0.4992, 0.4852], ["Si", 0.0012, 0.8336, 0.4853], ["Si", 0.9979, 0.3328, 0.4849], ["C", 0.1667, 0.5, 0.472], ["C", 0.3333, 0.8333, 0.472], ["C", 0.1667, 1.0, 0.472], ["C", 0.3333, 0.3333, 0.472], ["C", 0.5, 0.6667, 0.472], ["C", 0.5, 0.1667, 0.472], ["C", 0.6667, 0.5, 0.472], ["C", 0.8333, 0.8333, 0.472], ["C", 0.6667, 1.0, 0.472], ["C", 0.8333, 0.3333, 0.472], ["C", 0.0, 0.6667, 0.472], ["C", 0.0, 0.1667, 0.472], ["Si", 0.1667, 0.5, 0.4352], ["Si", 0.3333, 0.8333, 0.4352], ["Si", 0.1667, 1.0, 0.4352], ["Si", 0.3333, 0.3333, 0.4352], ["Si", 0.5, 0.6667, 0.4352], ["Si", 0.5, 0.1667, 0.4352], ["Si", 0.6667, 0.5, 0.4352], ["Si", 0.8333, 0.8333, 0.4352], ["Si", 0.6667, 1.0, 0.4352], ["Si", 0.8333, 0.3333, 0.4352], ["Si", 0.0, 0.6667, 0.4352], ["Si", 0.0, 0.1667, 0.4352], ["C", 0.1667, 0.6667, 0.4229], ["C", 0.3333, 0.0, 0.4229], ["C", 0.1667, 0.1667, 0.4229], ["C", 0.3333, 0.5, 0.4229], ["C", 0.5, 0.8333, 0.4229], ["C", 0.5, 0.3333, 0.4229], ["C", 0.6667, 0.6667, 0.4229], ["C", 0.8333, 0.0, 0.4229], ["C", 0.6667, 0.1667, 0.4229], ["C", 0.8333, 0.5, 0.4229], ["C", 0.0, 0.8333, 0.4229], ["C", 0.0, 0.3333, 0.4229], ["Si", 0.1667, 0.6667, 0.3862], ["Si", 0.3333, 0.0, 0.3862], ["Si", 0.1667, 0.1667, 0.3862], ["Si", 0.3333, 0.5, 0.3862], ["Si", 0.5, 0.8333, 0.3862], ["Si", 0.5, 0.3333, 0.3862], ["Si", 0.6667, 0.6667, 0.3862], ["Si", 0.8333, 0.0, 0.3862], ["Si", 0.6667, 0.1667, 0.3862], ["Si", 0.8333, 0.5, 0.3862], ["Si", 0.0, 0.8333, 0.3862], ["Si", 0.0, 0.3333, 0.3862], ["C", 1.0, 0.5, 0.374], ["C", 0.1667, 0.8333, 0.374], ["C", 0.0, 0.0, 0.374], ["C", 0.1667, 0.3333, 0.374], ["C", 0.3333, 0.6667, 0.374], ["C", 0.3333, 0.1667, 0.374], ["C", 0.5, 0.5, 0.374], ["C", 0.6667, 0.8333, 0.374], ["C", 0.5, 1.0, 0.374], ["C", 0.6667, 0.3333, 0.374], ["C", 0.8333, 0.6667, 0.374], ["C", 0.8333, 0.1667, 0.374], ["Si", 1.0, 0.5, 0.3372], ["Si", 0.1667, 0.8333, 0.3372], ["Si", 0.0, 0.0, 0.3372], ["Si", 0.1667, 0.3333, 0.3372], ["Si", 0.3333, 0.6667, 0.3372], ["Si", 0.3333, 0.1667, 0.3372], ["Si", 0.5, 0.5, 0.3372], ["Si", 0.6667, 0.8333, 0.3372], ["Si", 0.5, 1.0, 0.3372], ["Si", 0.6667, 0.3333, 0.3372], ["Si", 0.8333, 0.6667, 0.3372], ["Si", 0.8333, 0.1667, 0.3372], ["C", 0.1667, 0.6667, 0.3249], ["C", 0.3333, 0.0, 0.3249], ["C", 0.1667, 0.1667, 0.3249], ["C", 0.3333, 0.5, 0.3249], ["C", 0.5, 0.8333, 0.3249], ["C", 0.5, 0.3333, 0.3249], ["C", 0.6667, 0.6667, 0.3249], ["C", 0.8333, 0.0, 0.3249], ["C", 0.6667, 0.1667, 0.3249], ["C", 0.8333, 0.5, 0.3249], ["C", 0.0, 0.8333, 0.3249], ["C", 0.0, 0.3333, 0.3249], ["H", 0.1667, 0.6667, 0.3041], ["H", 0.3333, 0.0, 0.3041], ["H", 0.1667, 0.1667, 0.3041], ["H", 0.3333, 0.5, 0.3041], ["H", 0.5, 0.8333, 0.3041], ["H", 0.5, 0.3333, 0.3041], ["H", 0.6667, 0.6667, 0.3041], ["H", 0.8333, 0.0, 0.3041], ["H", 0.6667, 0.1667, 0.3041], ["H", 0.8333, 0.5, 0.3041], ["H", 0.0, 0.8333, 0.3041], ["H", 0.0, 0.3333, 0.3041], ["Si", 0.0059, 0.5017, 0.9972], ["Si", 0.1676, 0.8394, 0.9984], ["Si", 0.003, 0.0035, 0.9996], ["Si", 0.164, 0.3284, 0.9996], ["Si", 0.3334, 0.6666, 0.0082], ["Si", 0.3336, 0.1674, 0.0017], ["Si", 0.5029, 0.5013, 0.0005], ["Si", 0.6689, 0.8319, 0.0015], ["Si", 0.501, 0.0017, 0.9991], ["Si", 0.6651, 0.3307, 0.9982], ["Si", 0.8322, 0.6662, 0.0002], ["Si", 0.832, 0.1679, 0.9973], ["C", 0.1677, 0.6699, 0.012], ["C", 0.3349, 0.0012, 0.0123], ["C", 0.1668, 0.1668, 0.0135], ["C", 0.3326, 0.4977, 0.0117], ["C", 0.5023, 0.8339, 0.0125], ["C", 0.501, 0.3351, 0.0121], ["C", 0.6671, 0.6661, 0.0135], ["C", 0.8342, 0.001, 0.0113], ["C", 0.6669, 0.1667, 0.0118], ["C", 0.8359, 0.5001, 0.0105], ["C", 0.9989, 0.834, 0.0114], ["C", 0.001, 0.3339, 0.0109], ["Si", 0.1658, 0.6672, 0.0494], ["Si", 0.3338, 0.0006, 0.0487], ["Si", 0.1657, 0.1661, 0.0493], ["Si", 0.3327, 0.4983, 0.0497], ["Si", 0.501, 0.8345, 0.0499], ["Si", 0.501, 0.3337, 0.0488], ["Si", 0.6675, 0.6663, 0.0495], ["Si", 0.8341, 0.0005, 0.0484], ["Si", 0.6667, 0.1672, 0.0482], ["Si", 0.8337, 0.4992, 0.0479], ["Si", 0.9998, 0.8338, 0.0484], ["Si", 0.9991, 0.3327, 0.048], ["C", 0.1667, 0.5, 0.0611], ["C", 0.3333, 0.8333, 0.0611], ["C", 0.1667, 1.0, 0.0611], ["C", 0.3333, 0.3333, 0.0611], ["C", 0.5, 0.6667, 0.0611], ["C", 0.5, 0.1667, 0.0611], ["C", 0.6667, 0.5, 0.0611], ["C", 0.8333, 0.8333, 0.0611], ["C", 0.6667, 1.0, 0.0611], ["C", 0.8333, 0.3333, 0.0611], ["C", 0.0, 0.6667, 0.0611], ["C", 0.0, 0.1667, 0.0611], ["Si", 0.1667, 0.5, 0.098], ["Si", 0.3333, 0.8333, 0.098], ["Si", 0.1667, 1.0, 0.098], ["Si", 0.3333, 0.3333, 0.098], ["Si", 0.5, 0.6667, 0.098], ["Si", 0.5, 0.1667, 0.098], ["Si", 0.6667, 0.5, 0.098], ["Si", 0.8333, 0.8333, 0.098], ["Si", 0.6667, 1.0, 0.098], ["Si", 0.8333, 0.3333, 0.098], ["Si", 0.0, 0.6667, 0.098], ["Si", 0.0, 0.1667, 0.098], ["C", 0.1667, 0.6667, 0.1102], ["C", 0.3333, 0.0, 0.1102], ["C", 0.1667, 0.1667, 0.1102], ["C", 0.3333, 0.5, 0.1102], ["C", 0.5, 0.8333, 0.1102], ["C", 0.5, 0.3333, 0.1102], ["C", 0.6667, 0.6667, 0.1102], ["C", 0.8333, 0.0, 0.1102], ["C", 0.6667, 0.1667, 0.1102], ["C", 0.8333, 0.5, 0.1102], ["C", 0.0, 0.8333, 0.1102], ["C", 0.0, 0.3333, 0.1102], ["Si", 0.1667, 0.6667, 0.147], ["Si", 0.3333, 0.0, 0.147], ["Si", 0.1667, 0.1667, 0.147], ["Si", 0.3333, 0.5, 0.147], ["Si", 0.5, 0.8333, 0.147], ["Si", 0.5, 0.3333, 0.147], ["Si", 0.6667, 0.6667, 0.147], ["Si", 0.8333, 0.0, 0.147], ["Si", 0.6667, 0.1667, 0.147], ["Si", 0.8333, 0.5, 0.147], ["Si", 0.0, 0.8333, 0.147], ["Si", 0.0, 0.3333, 0.147], ["C", 1.0, 0.5, 0.1591], ["C", 0.1667, 0.8333, 0.1591], ["C", 0.0, 0.0, 0.1591], ["C", 0.1667, 0.3333, 0.1591], ["C", 0.3333, 0.6667, 0.1591], ["C", 0.3333, 0.1667, 0.1591], ["C", 0.5, 0.5, 0.1591], ["C", 0.6667, 0.8333, 0.1591], ["C", 0.5, 1.0, 0.1591], ["C", 0.6667, 0.3333, 0.1591], ["C", 0.8333, 0.6667, 0.1591], ["C", 0.8333, 0.1667, 0.1591], ["Si", 1.0, 0.5, 0.1959], ["Si", 0.1667, 0.8333, 0.1959], ["Si", 0.0, 0.0, 0.1959], ["Si", 0.1667, 0.3333, 0.1959], ["Si", 0.3333, 0.6667, 0.1959], ["Si", 0.3333, 0.1667, 0.1959], ["Si", 0.5, 0.5, 0.1959], ["Si", 0.6667, 0.8333, 0.1959], ["Si", 0.5, 1.0, 0.1959], ["Si", 0.6667, 0.3333, 0.1959], ["Si", 0.8333, 0.6667, 0.1959], ["Si", 0.8333, 0.1667, 0.1959], ["C", 0.1667, 0.6667, 0.2082], ["C", 0.3333, 0.0, 0.2082], ["C", 0.1667, 0.1667, 0.2082], ["C", 0.3333, 0.5, 0.2082], ["C", 0.5, 0.8333, 0.2082], ["C", 0.5, 0.3333, 0.2082], ["C", 0.6667, 0.6667, 0.2082], ["C", 0.8333, 0.0, 0.2082], ["C", 0.6667, 0.1667, 0.2082], ["C", 0.8333, 0.5, 0.2082], ["C", 0.0, 0.8333, 0.2082], ["C", 0.0, 0.3333, 0.2082], ["H", 0.1667, 0.6667, 0.229], ["H", 0.3333, 0.0, 0.229], ["H", 0.1667, 0.1667, 0.229], ["H", 0.3333, 0.5, 0.229], ["H", 0.5, 0.8333, 0.229], ["H", 0.5, 0.3333, 0.229], ["H", 0.6667, 0.6667, 0.229], ["H", 0.8333, 0.0, 0.229], ["H", 0.6667, 0.1667, 0.229], ["H", 0.8333, 0.5, 0.229], ["H", 0.0, 0.8333, 0.229], ["H", 0.0, 0.3333, 0.229], ["O", 0.5156, 0.5259, 0.9686], ["Sr", 0.996, 0.1939, 0.6546], ["Sr", 0.0425, 0.5307, 0.6457], ["O", 0.5127, 0.7072, 0.8557], ["Sr", 0.5724, 0.7754, 0.7038], ["O", 0.8463, 0.5839, 0.7153], ["O", 0.6524, 0.3257, 0.9671], ["O", 0.5136, 0.962, 0.564], ["O", 0.5915, 0.2349, 0.6924], ["O", 0.5117, 0.9098, 0.7341], ["O", 0.6603, 0.6781, 0.9253], ["Sr", 0.2257, 0.0124, 0.7743], ["O", 0.4367, 0.7963, 0.665], ["O", 0.7636, 0.5896, 0.8509], ["Sr", 0.379, 0.4076, 0.7679], ["Sr", 0.2988, 0.7221, 0.7604], ["O", 0.0172, 0.5185, 0.5659], ["Sr", 0.0224, 0.7458, 0.8396], ["O", 0.6656, 0.3226, 0.5668], ["Sr", 0.2517, 0.0815, 0.6556], ["Sr", 0.6001, 0.5936, 0.8209], ["O", 0.172, 0.3569, 0.5638], ["Sr", 0.8578, 0.7884, 0.6604], ["O", 0.0103, 0.9139, 0.8035], ["O", 0.0327, 0.0005, 0.6286], ["O", 0.3349, 0.1751, 0.5664], ["Sr", 0.9973, 0.7905, 0.5959], ["O", 0.1743, 0.8481, 0.7412], ["O", 0.3604, 0.3477, 0.8558], ["Sr", 0.831, 0.4833, 0.9382], ["O", 0.257, 0.1951, 0.7392], ["Si", 0.6124, 0.3208, 0.7819], ["Sr", 0.6521, 0.0702, 0.6676], ["Sr", 0.9873, 0.3812, 0.7965], ["Sr", 0.4295, 0.0768, 0.7253], ["O", 0.6643, 0.3584, 0.9042], ["Sr", 0.1575, 0.187, 0.8212], ["Sr", 0.1147, 0.705, 0.7036], ["O", 0.0086, 0.1082, 0.8567], ["Sr", 0.6804, 0.9192, 0.5896], ["O", 0.6561, 0.4903, 0.7769], ["Sr", 0.8472, 0.3654, 0.7205], ["Sr", 0.6879, 0.9891, 0.9362], ["O", 0.6064, 0.5775, 0.6738], ["Sr", 0.7793, 0.3619, 0.8568], ["O", 0.4972, 0.9803, 0.9681], ["O", 0.7047, 0.2924, 0.8042], ["O", 0.4767, 0.7025, 0.6176], ["Si", 0.4273, 0.8065, 0.6334], ["Sr", 0.8602, 0.3338, 0.5951], ["O", 0.9235, 0.1078, 0.7925], ["O", 0.6369, 0.086, 0.8532], ["Sr", 0.609, 0.4746, 0.5925], ["Sr", 0.4338, 0.8815, 0.8721], ["Sr", 0.4785, 0.1638, 0.9334], ["O", 0.0303, 0.5115, 0.7558], ["O", 0.9005, 0.9028, 0.7572], ["Sr", 0.2632, 0.5119, 0.8464], ["O", 0.092, 0.8838, 0.6822], ["O", 0.1795, 0.3134, 0.9679], ["O", 0.5479, 0.9739, 0.624], ["Sr", 0.0354, 0.9975, 0.7167], ["O", 0.8189, 0.2781, 0.6421], ["O", 0.0524, 0.4529, 0.6896], ["Sr", 0.3817, 0.4744, 0.6482], ["O", 0.2209, 0.2625, 0.6761], ["Sr", 0.2592, 0.5805, 0.5873], ["O", 0.9856, 0.9875, 0.5668], ["Sr", 0.579, 0.5241, 0.8843], ["O", 0.1418, 0.4014, 0.6217], ["O", 0.4879, 0.5513, 0.5639], ["O", 0.0315, 0.5217, 0.9664], ["Sr", 0.204, 0.1264, 0.8801], ["Si", 0.6586, 0.6656, 0.9556], ["Sr", 0.1591, 0.1934, 0.5947], ["O", 0.2661, 0.7697, 0.6231], ["O", 0.4574, 0.9267, 0.9165], ["Si", 0.8877, 0.9392, 0.7875], ["O", 0.438, 0.2906, 0.6261], ["Sr", 0.9089, 0.6648, 0.7586], ["O", 0.1907, 0.8417, 0.5663], ["Sr", 0.7655, 0.9629, 0.8441], ["O", 0.6596, 0.8091, 0.9691], ["O", 0.8028, 0.664, 0.9679], ["Sr", 0.6636, 0.3901, 0.6532], ["Sr", 0.3977, 0.0347, 0.594], ["O", 0.82, 0.9837, 0.6839], ["O", 0.4398, 0.2427, 0.7917], ["O", 0.1681, 0.8413, 0.9676], ["Sr", 0.6364, 0.0177, 0.7742], ["O", 0.2514, 0.9498, 0.8562], ["O", 0.8494, 0.5895, 0.6268], ["Sr", 0.199, 0.3757, 0.7134], ["O", 0.8274, 0.1485, 0.566], ["O", 0.2421, 0.432, 0.8023], ["Si", 0.1784, 0.1684, 0.9557], ["O", 0.0317, 0.5188, 0.8389], ["Sr", 0.4565, 0.0921, 0.8265], ["Sr", 0.5833, 0.4569, 0.7132], ["O", 0.4223, 0.5583, 0.73], ["O", 0.828, 0.1634, 0.9665], ["O", 0.3194, 0.1692, 0.9699], ["O", 0.7247, 0.8375, 0.7997], ["O", 0.8072, 0.6612, 0.5655], ["O", 0.2103, 0.1681, 0.9258], ["Sr", 0.2989, 0.7597, 0.9467], ["O", 0.029, 0.0294, 0.9678], ["O", 0.6269, 0.2474, 0.7546], ["O", 0.3941, 0.9272, 0.79]]}, "definitions": "The barrier for holes is the channel's valence edge less the insulator's, and that for electrons is the insulator's conduction edge less the channel's. By our own rule, the glass's valence edge passes over one filled level for every 20 anions, which in oxides usually puts it 0.2 to 0.7 eV under the highest, and with nitrogen can put it further. Its conduction edge passes over up to as many empty levels that are spread over fewer than ten atoms.", "notes_on_the_results": {"known_limit": "Against 12 measured cases on GaN and SiC, ten of this method's conduction edges were within about 0.8 eV, as often high as low. MgO's was about 3 eV too low, and that of an oxide of Al and Ti 1.5 eV too high. So a change in the barrier for electrons between insulators was no better than predicting none. "}, "run_times": ["r²SCAN and HSE06 on the channel's crystal (8 atoms): 8 s on 16 vCPUs (Intel Xeon).", "melt, quench and vibrations of the glass with PET-MAD, 6 runs (103 atoms): 1,619 to 1,664 s each on 4 vCPUs (AMD EPYC).", "r²SCAN relaxation of the glass in the DFT code, 6 runs (103 atoms): 164 to 720 s each on 16 vCPUs (AMD EPYC, Intel Xeon).", "levels of the glass in the DFT code, once with HSE06 and twice with dielectric-dependent PBE0, 6 runs (103 atoms): 266 to 634 s each on 16 vCPUs (AMD EPYC, Intel Xeon).", "melt and quench of the insulator on the channel with PET-MAD, 10 runs (277 atoms): 716 to 1,211 s each on 16 vCPUs (AMD EPYC).", "r²SCAN relaxation of the stack in the DFT code, 10 runs (373 atoms): 279 to 687 s each on 16 vCPUs (AMD EPYC, Intel Xeon)."]}